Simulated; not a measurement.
{"formula": "Hg(NO3)I", "space_group": "Pnma", "property": "phonon spectrum", "method": {"name": "harmonic phonons by finite displacements in r²SCAN+rVV10", "program": "Our DFT code for the forces and phonopy 4.13 for the interpolation, with our own scripts for the force constants and sums", "known_error": "In our tests of r²SCAN, 11 of 136 crystals with a measured structure had an imaginary mode, and in 7 crystals whose lowest mode was at 20i to 73i cm⁻¹, VASP's lay within 9 cm⁻¹ of it."}, "notes": ["The LO–TO splitting is from Born charges and ε∞ found by perturbation theory in our DFT code with r²SCAN.", "The optical frequencies at Γ are without the shift of the longitudinal modes.", "The zone's boundary is listed only where a wave doubles the cell.", "A negative frequency is an imaginary one.", "Wavevectors q are in the reciprocal axes of the conventional cell.", "The values leave out spin–orbit coupling.", "The remaining notes are on the crystal's structure and ground state.", "The gap in r²SCAN+rVV10 is typically 20 to 30% too narrow, by our tests."], "caution": "Some of these results are doubtful; see the notes after them.", "values": {"has_imaginary_modes": null, "highest_frequency_cm-1": 1423, "optical_frequencies_at_gamma_cm-1": [15, 20, 21, 21, 27, 28, 31, 35, 36, 44, 45, 58, 60, 67, 70, 79, 83, 92, 93, 95, 98, 98, 98, 99, 109, 110, 112, 119, 123, 126, 130, 133, 136, 137, 139, 143, 143, 144, 147, 147, 148, 170, 171, 190, 193, 711, 712, 712, 713, 735, 735, 736, 736, 811, 812, 812, 813, 1066, 1066, 1066, 1067, 1322, 1325, 1333, 1344, 1362, 1370, 1371, 1381], "highest_longitudinal_frequency_at_gamma_cm-1": 1419, "frequencies_at_zone_boundary_cm-1": {"q = (0, 1/2, 0)": [9, 9, 18, 18, 27, 27, 30, 30, 43, 43, 43, 43, 57, 57, 59, 59, 80, 80, 81, 81, 100, 100, 104, 104, 110, 110, 114, 114, 114, 114, 122, 122, 127, 127, 133, 133, 144, 144, 148, 148, 164, 164, 169, 169, 177, 177, 191, 191, 711, 711, 711, 711, 739, 739, 740, 740, 811, 811, 812, 812, 1065, 1065, 1065, 1065, 1309, 1309, 1326, 1326, 1392, 1392, 1419, 1419], "q = (0, 0, 1/2)": [10, 10, 16, 16, 21, 21, 23, 23, 26, 26, 34, 34, 44, 44, 60, 60, 68, 68, 83, 83, 92, 92, 97, 97, 98, 98, 109, 109, 115, 115, 117, 117, 131, 131, 137, 137, 139, 139, 140, 140, 146, 146, 148, 148, 170, 170, 192, 192, 712, 712, 713, 713, 735, 735, 736, 736, 812, 812, 812, 812, 1066, 1066, 1066, 1066, 1324, 1324, 1344, 1344, 1364, 1364, 1378, 1378], "q = (0, 1/2, 1/2)": [10, 10, 18, 18, 24, 24, 30, 30, 44, 44, 45, 45, 56, 56, 59, 59, 80, 80, 81, 81, 102, 102, 104, 104, 106, 106, 112, 112, 118, 118, 122, 122, 127, 127, 132, 132, 144, 144, 148, 148, 164, 164, 169, 169, 177, 177, 191, 191, 711, 711, 711, 711, 739, 739, 740, 740, 811, 811, 812, 812, 1065, 1065, 1065, 1065, 1309, 1309, 1326, 1326, 1392, 1392, 1419, 1419], "q = (1/2, 0, 1/2)": [14, 14, 16, 16, 21, 21, 27, 27, 34, 34, 43, 43, 45, 45, 47, 47, 76, 76, 83, 83, 95, 95, 96, 96, 103, 103, 104, 104, 113, 113, 114, 114, 131, 131, 136, 136, 137, 137, 141, 141, 145, 145, 147, 147, 182, 182, 185, 185, 712, 712, 712, 712, 736, 736, 736, 736, 812, 812, 812, 812, 1066, 1066, 1066, 1066, 1333, 1333, 1341, 1341, 1366, 1366, 1377, 1377], "q = (1/2, 0, 0)": [15, 15, 16, 16, 20, 20, 28, 28, 34, 34, 44, 44, 44, 44, 47, 47, 76, 76, 83, 83, 95, 95, 96, 96, 103, 103, 104, 104, 111, 111, 120, 120, 130, 130, 135, 135, 137, 137, 141, 141, 145, 145, 147, 147, 182, 182, 185, 185, 712, 712, 712, 712, 735, 735, 736, 736, 812, 812, 812, 812, 1066, 1066, 1066, 1066, 1333, 1333, 1341, 1341, 1366, 1366, 1377, 1377], "q = (1/2, 1/2, 0)": [20, 20, 20, 20, 34, 34, 34, 34, 44, 44, 44, 44, 50, 50, 50, 50, 80, 80, 80, 80, 104, 104, 104, 104, 108, 108, 108, 108, 117, 117, 117, 117, 129, 129, 129, 129, 148, 148, 148, 148, 170, 170, 170, 170, 182, 182, 182, 182, 711, 711, 711, 711, 739, 739, 739, 739, 811, 811, 811, 811, 1065, 1065, 1065, 1065, 1318, 1318, 1318, 1318, 1395, 1395, 1395, 1395], "q = (1/2, 1/2, 1/2)": [22, 22, 22, 22, 33, 33, 33, 33, 43, 43, 43, 43, 51, 51, 51, 51, 80, 80, 80, 80, 104, 104, 104, 104, 108, 108, 108, 108, 117, 117, 117, 117, 129, 129, 129, 129, 148, 148, 148, 148, 170, 170, 170, 170, 182, 182, 182, 182, 711, 711, 711, 711, 739, 739, 739, 739, 811, 811, 811, 811, 1065, 1065, 1065, 1065, 1318, 1318, 1318, 1318, 1395, 1395, 1395, 1395]}, "dispersion_cm-1": {"(ζ, 0, 0)": {"ζ = 0": [0, 0, 0, 15, 20, 21, 21, 28, 28, 31, 35, 36, 44, 45, 58, 60, 70, 79, 83, 83, 92, 93, 95, 98, 98, 99, 101, 109, 110, 112, 119, 126, 130, 131, 134, 136, 137, 139, 143, 143, 144, 147, 147, 148, 171, 175, 190, 193, 711, 712, 712, 714, 735, 735, 735, 736, 811, 812, 812, 813, 1066, 1066, 1066, 1067, 1322, 1333, 1343, 1346, 1362, 1370, 1371, 1381], "ζ = 1/4*": [9, 14, 15, 17, 20, 21, 27, 29, 30, 32, 34, 36, 43, 44, 52, 59, 73, 77, 82, 84, 93, 94, 97, 98, 98, 102, 102, 107, 109, 113, 116, 126, 128, 133, 134, 137, 137, 139, 139, 143, 144, 146, 147, 148, 175, 179, 187, 191, 712, 712, 712, 713, 735, 735, 735, 736, 811, 812, 812, 813, 1066, 1066, 1066, 1067, 1327, 1334, 1342, 1344, 1363, 1369, 1373, 1380], "ζ = 1/2": [15, 15, 16, 16, 20, 20, 28, 28, 34, 34, 44, 44, 44, 44, 47, 47, 76, 76, 83, 83, 95, 95, 96, 96, 103, 103, 104, 104, 111, 111, 120, 120, 130, 130, 135, 135, 137, 137, 141, 141, 145, 145, 147, 147, 182, 182, 185, 185, 712, 712, 712, 712, 735, 735, 736, 736, 812, 812, 812, 812, 1066, 1066, 1066, 1066, 1333, 1333, 1341, 1341, 1366, 1366, 1377, 1377]}, "(0, ζ, 0)": {"ζ = 0": [0, 0, 0, 15, 20, 21, 21, 27, 28, 31, 35, 40, 44, 45, 58, 60, 67, 70, 79, 83, 92, 95, 98, 98, 98, 99, 106, 109, 110, 112, 119, 123, 126, 130, 133, 136, 139, 139, 143, 143, 144, 147, 148, 170, 171, 183, 190, 193, 711, 712, 712, 713, 735, 735, 736, 738, 811, 812, 812, 813, 1066, 1066, 1066, 1067, 1322, 1325, 1333, 1343, 1370, 1371, 1381, 1419], "ζ = 1/4*": [12, 13, 14, 18, 22, 28, 33, 33, 35, 38, 39, 40, 50, 55, 60, 60, 73, 74, 79, 81, 93, 98, 100, 107, 107, 111, 111, 111, 113, 114, 117, 121, 122, 124, 128, 139, 140, 144, 144, 148, 155, 155, 162, 170, 170, 182, 190, 192, 711, 711, 712, 712, 737, 737, 738, 739, 811, 811, 812, 812, 1065, 1065, 1066, 1066, 1315, 1317, 1329, 1334, 1383, 1386, 1393, 1422], "ζ = 5/12*": [-5, 18, 18, 18, 25, 25, 28, 34, 40, 41, 43, 44, 54, 58, 59, 59, 79, 79, 80, 81, 96, 104, 104, 105, 109, 109, 111, 113, 116, 117, 121, 122, 125, 126, 131, 135, 142, 144, 147, 149, 163, 163, 169, 169, 174, 180, 190, 191, 711, 711, 711, 712, 738, 738, 740, 740, 811, 811, 812, 812, 1065, 1065, 1065, 1065, 1310, 1311, 1326, 1327, 1391, 1391, 1413, 1422], "ζ = 1/2": [9, 9, 18, 18, 27, 27, 30, 30, 43, 43, 43, 43, 57, 57, 59, 59, 80, 80, 81, 81, 100, 100, 104, 104, 110, 110, 114, 114, 114, 114, 122, 122, 127, 127, 133, 133, 144, 144, 148, 148, 164, 164, 169, 169, 177, 177, 191, 191, 711, 711, 711, 711, 739, 739, 740, 740, 811, 811, 812, 812, 1065, 1065, 1065, 1065, 1309, 1309, 1326, 1326, 1392, 1392, 1419, 1419]}, "(0, 0, ζ)": {"ζ = 0": [0, 0, 0, 15, 20, 21, 21, 27, 28, 31, 35, 36, 44, 45, 58, 60, 67, 70, 83, 86, 92, 93, 95, 98, 98, 98, 109, 109, 110, 114, 119, 123, 126, 133, 133, 136, 137, 139, 143, 143, 144, 147, 147, 148, 170, 171, 191, 193, 712, 712, 712, 713, 735, 735, 735, 736, 811, 812, 812, 813, 1066, 1066, 1066, 1067, 1322, 1325, 1343, 1345, 1362, 1370, 1371, 1381], "ζ = 1/4*": [5, 9, 11, 14, 21, 21, 21, 25, 26, 32, 33, 35, 44, 45, 59, 61, 67, 70, 83, 85, 92, 93, 96, 98, 98, 98, 108, 110, 111, 114, 118, 120, 128, 132, 135, 136, 137, 139, 141, 142, 145, 147, 147, 148, 170, 171, 191, 193, 712, 712, 712, 713, 735, 735, 735, 736, 811, 812, 812, 813, 1066, 1066, 1066, 1067, 1323, 1324, 1344, 1345, 1362, 1367, 1374, 1380], "ζ = 1/2": [10, 10, 16, 16, 21, 21, 23, 23, 26, 26, 34, 34, 44, 44, 60, 60, 68, 68, 83, 83, 92, 92, 97, 97, 98, 98, 109, 109, 115, 115, 117, 117, 131, 131, 137, 137, 139, 139, 140, 140, 146, 146, 148, 148, 170, 170, 192, 192, 712, 712, 713, 713, 735, 735, 736, 736, 812, 812, 812, 812, 1066, 1066, 1066, 1066, 1324, 1324, 1344, 1344, 1364, 1364, 1378, 1378]}}, "density_of_states": {"bin_width_cm-1": 100, "percent_of_modes": [31, 36, 0, 0, 0, 0, 0, 11, 6, 0, 6, 0, 0, 10, 1], "percent_imaginary": "<0.1"}, "mean_frequency_cm-1": null, "zero_point_energy_meV_per_atom": null, "vibrational_entropy_J_per_K_mol_atoms": null, "isochoric_heat_capacity_J_per_K_mol_atoms": null}, "structure": {"cell": {"a": 7.268, "b": 5.248, "c": 12.547}, "sites": [["Hg", "4c", 0.0949, 0.25, 0.2351], ["N", "4c", 0.071, 0.25, 0.845], ["I", "4c", 0.3727, 0.25, 0.0932], ["O", "4c", 0.4376, 0.25, 0.72], ["O", "8d", 0.1354, 0.0423, 0.8765]], "relaxed_in": "r²SCAN+rVV10", "starting_structure": "a calculated one from the Materials Project"}, "ground_state": {"method": "r²SCAN+rVV10", "program": "our DFT code", "energy_above_hull_meV_per_atom": 0, "magnetic_order": "none"}, "notes_on_the_results": {"notes": ["The force constants are from frozen waves at 8 distinct wavevectors, on a superlattice that is at least 10 Å across. One more wave was calculated, where the interpolation was imaginary.", "It isn't settled whether any mode is imaginary. The lowest calculated mode is 4i cm⁻¹ at q = (0, 2/5, 0). That mode's stiffness is within the calculation's noise of zero. It has 77% of its kinetic energy on I and 12% on Hg. I moves furthest.", "The sums over the modes don't count as values, since they need every mode to be real, which is in doubt. With every imaginary mode taken as a real one of the same size, the sums over the zone give a mean frequency of 400 cm⁻¹, a zero-point energy of 74.3 meV per atom, and at 298 K an entropy of 33.8 and a heat capacity of 18.2 J/(K·mol of atoms). The lowest gap in the spectrum runs from 86 to 92 cm⁻¹.", "The dispersion's lines are in the reciprocal axes of the conventional cell, and run from Γ up to the wave that doubles the primitive cell. A point with * is interpolated, which is least sure for the lowest branches, and can make a real mode imaginary. At ζ = 0 the longitudinal modes have their shift for that direction. A mode with * that lies below the lowest calculated one may be the interpolation's own error. Here the interpolation may well make the lowest modes too soft."]}, "run_times": {"this_property": ["Our DFT code, r²SCAN+rVV10 single point, 2 runs (24 atoms): 24 s (40 k-points) and 49 s (48 k-points) on 4 vCPUs (AMD EPYC).", "Our DFT code, r²SCAN+rVV10 single point, 100 runs: from 16 s (24 atoms, 48 k-points) to 85 s (120 atoms, 8 k-points) on 16 vCPUs (AMD EPYC), summing to 55 min.", "Our DFT code, r²SCAN DFPT permittivity and Born charges with their ground state (24 atoms, 36 k-points, further k-points of its own for the field's response): 35 s on 16 vCPUs (AMD EPYC).", "phonopy, phonon spectrum and thermal properties from given force constants (24 atoms): 5 s on 4 vCPUs (AMD EPYC).", "phonopy, phonon density of states from given force constants (24 atoms): 4 s on 4 vCPUs (AMD EPYC).", "phonopy, phonon dispersion from given force constants (24 atoms): 3 s on 4 vCPUs (AMD EPYC).", "Together these used 15 vCPU-hours."]}}